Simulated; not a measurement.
{"molecule": "IrMeF3", "what": "The cross section and rate for the ionisation of trifluoro(methyl)iridium by electrons, with its polarisability, in the gas", "formula": "CH3F3Ir", "ligands": {"Me": "methyl"}, "about": "Each species is calculated as one molecule in vacuum, in its lowest form found. Molecules are chosen to fill series, and some have never been made.", "series": ["The ions of MMeF3, in the gas", "The ions of IrF3X, in the gas", "The ions of IrMeFₙ, in the gas"], "method": {"structure": "The lowest form found of the neutral, a quartet, from starts that the learned potential OrbMol-v2 proposed. It was relaxed in ωB97X-D3(BJ), in PySCF.", "cross_section": "The binary-encounter-Bethe (BEB) model of Kim and Rudd (Phys. Rev. A 50, 3954), a formula with no fitted constant, on the binding and kinetic energies of Hartree–Fock orbitals from PySCF 2.15.1. Those are in def2-TZVP. The level with the largest share (84%) of the orbital that ωB97X-D3(BJ)'s ion lacks is moved to ωB97M-V's vertical ionisation energy, as is any that lies above that, and the others keep Hartree–Fock's energies, which are often too deep. The rates depend strongly on those levels, so they're rougher than the peak. It's the total over all the ions that a collision gives, but leaves out excitation followed by autoionisation. Orbitals of like energies are listed together. Atoms beyond Ne have that basis uncontracted, and SBKJC core potentials, after Huo and Kim (Chem. Phys. Lett. 319, 576). Ionisation from those cores is left out.", "on_G₀W₀'s_levels": "The same sum, on ωB97X-D3(BJ)'s orbitals in that basis, with their binding energies from PySCF's G₀W₀ (density-fitted, by analytic continuation), and with no level moved. Each estimates a band of the photoelectron spectrum, without spin–orbit coupling, though beyond about 20 eV a real band often breaks up into satellites. Levels that DFT puts deeper than 40 eV only keep DFT's energies, and are marked so. A level's make-up is Löwdin's, in the free atoms' orbitals. Each spin has levels of its own, which only roughly stand for the ion's multiplets.", "dipole_and_polarisability": "ωB97M-V without its VV10 term, in PySCF, with all electrons in x2c-TZVPPall and diffuse functions. The polarisability is the electronic part alone, from the dipole in small static fields."}, "checks_against_measurements": ["On 1 measured peak cross section of a transition metal's compound, BEB on Hartree–Fock's levels is off by 0.30 Å² (2.0%), but that is too few to judge. BEB on G₀W₀'s levels is off by 9.7%.", "The rates, and the cross sections away from the peak, aren't checked.", "On 23 measured first photoelectron bands of transition metals' compounds (mostly closed shells), G₀W₀ is off by a mean of 0.25 eV (2.6%) and at most 0.7 eV, which passes the limit of 5% that was set beforehand. Their deeper levels aren't checked.", "On 16 measured polarisabilities (of hydrides, halides, three metallocenes and OsO4), ωB97M-V is off by a mean of 0.31 Å³ (3.6%), which passes the limit of 6% that was set beforehand, as do its trends. It had no case like this one, so this counts as unchecked."], "doubts": ["Some of these results are doubtful; see the notes after them."], "vertical_ionisation_energy_eV": {"ωB97M-V": 11.0, "PBE0-D3(BJ)": 10.84, "r²SCAN-D4": 10.52, "B2GP-PLYP-D3(BJ)": 11.14, "CCSD(T)": 10.9}, "Hartree–Fock_orbitals_[binding_eV,kinetic_eV,electrons]": [[12.9, 55.1, 1, "moved to the ionisation energy"], [13.4, 47.0, 1], [13.8, 59.6, 1], [15.1, 56.2, 1], [15.3, 83.3, 2], [15.6, 72.8, 1], [15.8, 80.1, 1], [16.1, 69.6, 1], [16.4, 46.0, 2], [16.7, 44.5, 1], [17.0, 87.6, 1], [17.1, 48.1, 1], [17.3, 75.5, 2], [17.9, 79.1, 3], [18.5, 82.0, 2], [18.6, 66.5, 2], [19.0, 65.5, 1], [20.1, 67.5, 1], [20.7, 77.3, 1], [20.9, 67.3, 1], [21.4, 75.1, 1], [21.7, 63.0, 1], [27.0, 35.0, 2], [41.0, 104.4, 1], [42.3, 107.3, 3], [43.2, 103.1, 2], [68.9, 61.2, 3], [75.0, 60.6, 3], [117.6, 46.6, 1], [122.0, 45.8, 1], [306.9, 435.9, 2], [715.2, 1013.4, 6]], "BEB_cross_section_Å²": {"12 eV": 0.0369, "15 eV": 0.218, "20 eV": 1.41, "30 eV": 4.45, "50 eV": 7.67, "70 eV": 8.93, "100 eV": 9.44, "200 eV": 8.48, "500 eV": 5.51, "1000 eV": 3.48}, "its_peak": {"eV": 106, "Å²": 9.45}, "BEB_rate_coefficient_for_Maxwellian_electrons_m³_per_s": {"kT = 2 eV": {"value": 4.3e-17, "with_the_methods'_highest_and_lowest_ionisation_energies": [4.1e-17, 5e-17]}, "kT = 3 eV": {"value": 5.5e-16, "with_the_methods'_highest_and_lowest_ionisation_energies": [5.4e-16, 6e-16]}, "kT = 5 eV": {"value": 5.6e-15, "with_the_methods'_highest_and_lowest_ionisation_energies": [5.5e-15, 5.8e-15]}, "kT = 10 eV": {"value": 4.2e-14, "with_the_methods'_highest_and_lowest_ionisation_energies": [4.2e-14, 4.3e-14]}}, "on_G₀W₀'s_levels": {"G₀W₀_levels_[binding_eV,kinetic_eV,electrons,make-up]": [[11.1, 55.5, 1, "71% Ir 5d"], [11.2, 65.4, 1, "34% Ir 5d, 28% F 2p"], [12.0, 85.5, 2, "52% Ir 5d, 44% F 2p"], [12.2, 57.5, 1, "68% Ir 5d"], [12.4, 58.4, 1, "39% C 2p, 35% F 2p"], [13.2, 68.3, 1, "47% F 2p, 23% C 2p"], [13.6, 87.1, 1, "98% F 2p"], [14.2, 70.5, 1, "71% F 2p"], [14.4, 87.5, 1, "94% F 2p"], [14.8, 49.1, 1, "36% C 2p, 34% F 2p"], [14.8, 78.1, 2, "91% F 2p"], [15.1, 48.4, 1, "39% C 2p, 32% F 2p"], [15.3, 52.6, 1, "40% F 2p, 31% C 2p"], [15.4, 40.5, 1, "42% C 2p, 24% H 1s"], [15.8, 70.8, 1, "74% F 2p, 22% Ir 5d"], [15.8, 81.5, 4, "90% F 2p"], [16.0, 55.3, 1, "39% Ir 5d, 33% F 2p"], [16.2, 65.0, 1, "53% F 2p, 22% Ir 5d"], [16.7, 56.8, 1, "53% F 2p, 23% Ir 5d"], [17.1, 67.7, 2, "54% F 2p, 35% Ir 5d"], [17.9, 59.6, 1, "47% Ir 5d, 42% F 2p"], [18.1, 78.4, 1, "71% F 2p, 22% Ir 5d"], [18.6, 77.8, 1, "66% F 2p, 26% Ir 5d"], [23.5, 35.8, 2, "53% C 2s, 38% H 1s"], [35.0, 106.1, 1, "93% F 2s"], [35.9, 108.3, 2, "96% F 2s"], [36.8, 106.1, 3, "90% F 2s"], [62.6, 61.2, 3, "99% Ir 5p", "DFT's"], [64.5, 61.0, 2, "100% Ir 5p", "DFT's"], [65.4, 60.8, 1, "98% Ir 5p", "DFT's"], [107.1, 47.0, 2, "98% Ir 5s", "DFT's"], [280.7, 435.5, 2, "99% C 1s", "DFT's"], [674.0, 1012.9, 6, "100% F 1s", "DFT's"]], "BEB_cross_section_Å²": {"12 eV": 0.0574, "15 eV": 0.641, "20 eV": 2.82, "30 eV": 6.55, "50 eV": 10.2, "70 eV": 11.4, "100 eV": 11.8, "200 eV": 10.4, "500 eV": 6.6, "1000 eV": 4.14}, "its_peak": {"eV": 97, "Å²": 11.8}, "BEB_rate_coefficient_for_Maxwellian_electrons_m³_per_s": {"kT = 2 eV": 1e-16, "kT = 3 eV": 1.1e-15, "kT = 5 eV": 9.8e-15, "kT = 10 eV": 6.3e-14}, "agreement": "Its first level, at 11.12 eV, is 1% below ωB97M-V's vertical ionisation energy without its spin–orbit shift. Its peak is 25% above that on Hartree–Fock's levels, and its rate at kT = 3 eV is 109% above theirs."}, "in_ωB97M-V": {"dipole_moment_D": 3.3, "mean_polarisability_Å³": 8.32}, "atoms_in_ωB97X-D3(BJ)_Å": "Ir 0.000 0.000 0.000; C 0.441 0.651 1.874; H 0.174 -0.107 2.607; H -0.062 1.596 2.070; H 1.530 0.798 1.860; F -0.138 1.750 -0.564; F 0.385 -1.725 0.526; F -1.206 -0.604 -1.353", "notes_on_the_results": {"doubts": ["The doublet of IrMeF3 lies too close to its quartet to be sure of its spin.", "In the reference determinant of CCSD(T), IrMeF3⁺ at the neutral's structure is a mixture of spins (⟨S²⟩ is 2.32, against 2.00 for a pure triplet), which makes CCSD(T) and B2GP-PLYP-D3(BJ) less sure."]}, "run_times": ["ωB97X-D3(BJ) relaxations of a neutral species, with its vibrations, and its single points in four functionals and with spin–orbit coupling, and its ions at that structure, its Hartree–Fock orbitals and its dipole in small fields, in PySCF (8 atoms): 1,263 s on 8 vCPUs (AMD EPYC).", "ωB97X-D3(BJ) single points of a neutral and its cation, with the neutral's Hartree–Fock orbitals and G0W0 levels, in PySCF (8 atoms): 48 s on 4 vCPUs (AMD EPYC)."]}